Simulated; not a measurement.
{"fragment": "SiHCl2", "formula": "SiHCl2", "covered_by": "CO*, 6 in the cell, or 6.2 a nm²", "face": "CsCl-type RuSi(110)", "about": "Part of a network of reactions for the thermal atomic layer deposition of RuSi on itself. The slab was cut from the crystal at rev-vdW-DF2's lattice (a = 2.931 Å), and is 6.3 Å thick, with its lowest 50% of atoms held and Ru and Si outermost. In rev-vdW-DF2 it had the lowest surface energy of 8 endings of 5 low-index faces that aren't polar, each in its smallest cell, at chemical potentials midway between those of the film's equilibria with its two neighbouring solids. In rev-vdW-DF2's tests of this slab with Cl, CO and an adatom, a finer k-mesh than the energies' moved an energy of adsorption by up to 0.03 eV (1.5%), a wider cell (where the site was the same) by 0.02 eV (1.1%), and more held layers by 0.04 eV (2.2%), where the percentages are of those energies' mean size. The film is taken to be this form of the crystal, though it may grow in another, or be amorphous.", "method": "Plane-wave PAW DFT in our DFT code. rev-vdW-DF2 made the structures and vibrations, from starts that learned potentials proposed, and r²SCAN+rVV10, optB88-vdW and RPBE are single points on those structures. optB88-vdW is close kin to rev-vdW-DF2, so their agreement shows little. RPBE has no dispersion, so it binds large fragments too weakly, to the slab and to each other. A star marks what is adsorbed. Energies are electronic, with no zero-point energy unless they say so. PET-MAD ran with D3 dispersion. The slab is Ru32Si32, with its lowest 32 atoms held, in a cell of 0.97 nm² by 22.5 Å, with a dipole correction. Its k-mesh is 2×2 shifted for structures and 3×3 for energies, which are extrapolated from a Gaussian smearing of 0.2 eV. Each energy had a search for lower electronic states. rev-vdW-DF2's also tested for a magnet, and the other methods have spin only where it found one. In a bond or a structure the slab's atoms are marked (s) and the layer's (l), and z is from the slab's highest atom under the layer alone. Atoms count as bonded within 1.22 times the sum of their covalent radii plus 0.1 Å, and hollows of different stacking aren't told apart. Wavenumbers are with the slab held still, so by the reduced mass the stretch of a bond to one of its atoms is too low, by up to about half where that atom is much the lighter. The layer is held still too, so the stretch of a heavy atom's bond to one of its light atoms can be several times too low. The layer's copies are spectators, and whatever the equation names is added to them. Every structure has that same count, which stay whole on the slab but are arranged anew, and its energy is taken against the layer alone, as its own search arranged it, which needn't be the lowest way. What is added can squeeze the spectators into the rest of a small cell, which can cost more than on a wide face at this coverage. Only a metal atom that is added, bare or in a complex, may bond to spectators, and not if one of its ligands is their like. Any other bond to one counts as another species, and so as another step. Whether such a layer would form, or last at a process's temperature, isn't tested here.", "the_layer_alone_in_rev-vdW-DF2": {"copies_by_their_bonds": {"C to 1 Ru": 6}}, "known_errors": ["Against 9 binding energies of H, O and small molecules on Ru, Rh and Ir, derived from measurements, the mean absolute error was 0.33 eV (29% of the mean size) in rev-vdW-DF2, 0.49 (43%) in r²SCAN+rVV10, 0.33 (29%) in optB88-vdW and 0.29 (25%) in RPBE. In rev-vdW-DF2, all of them were too strong. RPBE's error is mostly that of NH₃ and two alkanes, which it binds too weakly or not at all. In rev-vdW-DF2, 7 differences between them of over 0.2 eV (0.61 on average) were 25% off, and 100% had the right sign. So rev-vdW-DF2 missed our pass mark (0.2 eV and 25%, with differences under 50% off and 85% right in sign). Trends between faces are barely tested. No measured case had a halogen, a precursor or a large ligand, or was on Mo or a compound.", "That check is of clean faces. Among spectators only two values were checked, water's binding among O on Ru and CO's barrier to burning among O on Rh (with 0.44 of a layer, against the measured 0.5), and the mean absolute error was 0.18 eV (20% of the mean size) in rev-vdW-DF2, 0.33 (37%) in r²SCAN+rVV10, 0.18 (21%) in optB88-vdW and 0.27 (30%) in RPBE. These are too few for a pass.", "A lower arrangement may exist. A fragment that is no step's reactant has seldom had such a start.", "Of 161 random states and tops on covered faces, a search twice as long from another seed found one lower by over 0.1 eV for 29 (18%), by 1.12 eV at most, and only a higher one for 25. It found one for 1 of the 2 that had none.", "In 14 random cases with no spin in the narrower cells, VASP's r²SCAN+rVV10 gave the saddles' heights over their two ends within 0.008 eV of this program's on average (1.0% of their mean size), and 0.04 eV at worst."], "search": "The learned potential PET-MAD relaxed 72 starts, and then 32 changes to the lowest. Some were set aside, as it bonded to a spectator (14 starts); a spectator rose out of contact with the slab (1 start). Another learned potential relaxed the lowest again. DFT relaxed 2 of the proposed structures.", "reaction": "2 HCl(g) + SiH4(g) → SiHCl2* + 2.5 H2(g)", "its_energy_eV": {"covered": {"rev-vdW-DF2": -2.82, "r²SCAN+rVV10": -3.11, "optB88-vdW": -2.8, "RPBE": -1.38, "range": "1.73 eV, 68% of their mean size (0.31 eV without RPBE)", "signs": "agree"}, "clean": {"rev-vdW-DF2": -3.1, "r²SCAN+rVV10": -3.28, "optB88-vdW": -3.05, "RPBE": -2.16}}, "rise_from_the_clean_face_eV": {"rev-vdW-DF2": 0.28, "r²SCAN+rVV10": 0.17, "optB88-vdW": 0.26, "RPBE": 0.78, "range": "0.61 eV, 164% of their mean size (0.11 eV without RPBE)", "signs": "agree"}, "in_rev-vdW-DF2": {"bonded": "Si to 2 Ru; H to 1 Ru", "bonded_on_the_clean_face": "Si to 2 Ru; H to 1 Ru", "bonds_to_the_slab_Å": {"Si2–Ru(s)": [2.35, 2.64], "H3–Ru(s)": [1.76]}, "own_bonds_Å": {"Cl1–Si2": 2.08, "Si2–H3": 1.68, "Si2–Cl4": 2.08}, "bader_charge_e": -0.0, "bader_charges_e": {"Cl1": -0.71, "Si2": 1.91, "H3": -0.48, "Cl4": -0.71}, "work_function_eV": {"the_layer_alone": 5.67, "with_it": 5.75}, "wavenumbers_cm-1": "60 67 76 136 137 217 267 502 507 521 1230 1487", "to_the_nearest_spectators_Å": ["H3–C(l) 2.87", "Cl1–C(l) 3.45", "Cl4–C(l) 3.45"], "structure_Å": "Cl1 0.00 0.00 3.21; Si2 1.29 -0.98 1.90; H3 0.34 -2.33 1.65; Cl4 2.65 -1.87 3.21; Ru(s) 0.30 -2.38 -0.11; Ru(s) 1.94 -0.06 -0.17; C(l) -1.31 -4.67 1.90; C(l) -1.50 2.79 1.84; C(l) 5.77 -2.36 1.84"}, "run_times": ["a search for a fragment's layers with the learned potential PET-MAD (92 atoms): 1,372 s on 16 vCPUs (AMD EPYC).", "anneals by molecular dynamics, and relaxations with a learned potential, and not DFT (76 atoms): 104 s on one shared H100.", "relaxations with a learned potential, and not DFT, 2 runs (76 to 80 atoms): 1 s each on one shared H100.", "rev-vdW-DF2 relaxation of a slab in our DFT code, 7 runs (76 to 80 atoms): 59 to 341 s each on 16 vCPUs (AMD EPYC, Intel Xeon).", "rev-vdW-DF2 single point on a slab in our DFT code, with a search for lower electronic states, 3 runs (76 to 80 atoms): 23 to 247 s each on 16 vCPUs (AMD EPYC, Intel Xeon).", "a search for a fragment's poses with the learned potential PET-MAD (68 atoms): 302 s on 16 vCPUs (AMD EPYC).", "a search for a fragment's poses among spectators with the learned potential PET-MAD (80 atoms): 221 s on 16 vCPUs (AMD EPYC).", "r²SCAN+rVV10 single point on a slab in our DFT code, with a search for lower electronic states, 2 runs (76 to 80 atoms): 113 to 147 s each on 16 vCPUs (AMD EPYC, Intel Xeon).", "optB88-vdW single point on a slab in our DFT code, with a search for lower electronic states, 2 runs (76 to 80 atoms): 32 to 42 s each on 16 vCPUs (AMD EPYC).", "RPBE single point on a slab in our DFT code, with a search for lower electronic states, 2 runs (76 to 80 atoms): 23 to 30 s each on 16 vCPUs (AMD EPYC).", "rev-vdW-DF2 force constants of an adsorbate by finite differences in our DFT code (80 atoms): 863 s on 16 vCPUs (Intel Xeon)."]}